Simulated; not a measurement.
{"formula": "Co2Al5", "space_group": "P6_3/mmc", "property": "dilute substitutional solute", "of": {"solute": "Sc"}, "method": {"name": "r²SCAN supercell, relaxed in a fixed cell and corrected for its strain", "program": "dft", "known_error": "In pure non-magnetic metals, plain r²SCAN missed 22 measured heats of solution by 0.13 eV on average and up to 0.5, 32 changes of volume by 0.6 Å³ and up to 3.8, with transition metals' the worst, and 18 bindings with a vacancy by 0.07 eV and up to 0.2, and all three heats at saturation were 0.3 to 0.7 eV too high; no compound was checked."}, "notes": ["One atom of Sc took the place of one of Al or Co in a supercell of 84 atoms that repeats every 10.7 Å, and the atoms were relaxed in the fixed cell. Each of five unlike sites was calculated.", "An element's sites are numbered in the order in which the structure lists them."], "structure": {"cell": {"a": 7.613, "c": 7.52}, "sites": [["Co", "2c", "1/3", "2/3", 0.25], ["Co", "6h", 0.8731, 0.7462, 0.25], ["Al", "2a", 0, 0, 0], ["Al", "6h", 0.5318, 0.0636, 0.25], ["Al", "12k", 0.1938, 0.3876, 0.061]], "relaxed_in": "r²SCAN", "starting_structure": "a measured one from the Crystallography Open Database"}, "values": {"replaces": "Al", "site": ["Al", "6h", 0.5318, 0.0636, 0.25], "heat_of_solution_from_its_element_eV": -0.29, "chemical_potential_of_the_replaced_atom_for_that_heat_from_its_element_eV": -0.24, "heat_of_solution_at_saturation_eV": 1.17, "change_of_volume_Å3_per_solute_atom": 6.6}, "ground_state": {"method": "r²SCAN", "program": "dft", "energy_above_hull_meV_per_atom": 0, "magnetic_order": "none"}, "notes_on_the_results": {"notes": ["Its heat of solution on Al2 is −0.29 eV, counted from hcp Sc (space group P6_3/mmc, ferromagnetic in r²SCAN, unlike the real metal; the moments lower that metal by about 40 meV per Sc atom), so dissolving it gives off heat. That is for the growth of the host that favours the solute most, with a chemical potential, counted from the element at 0 K, of −0.24 eV for Al, in equilibrium with solid CoAl from the Materials Project. The heat would be 0.35 eV on Al3, 0.99 eV on Al1, 1.50 eV on Co2 and 3.81 eV on Co1, in the growth that favours each. So those differences needn't be site preferences. The Sc prefers the site of Al2 to that of Co2 by 2.20 eV where the host is grown poorest in Al, and the site of Al2 to that of Co2 by 1.63 eV where it is poorest in Co. At saturation the heat on Al2 is 1.17 eV, with chemical potentials, counted from the elements at 0 K, of −1.46 eV for Sc and −0.24 eV for Al, in equilibrium with solid CoAl from the Materials Project and solid Sc₂Co₃Al₉ from the Materials Project. The higher the heat at saturation, the less dissolves.", "With the Sc on Al2, relaxing moves the nearest atoms: 3 Co by between 0.01 Å inwards and 0.14 Å outwards; 4 Al by 0.01 Å inwards. The Sc ends 0.26 Å off the site, and as nearest neighbours has 3 Co at 2.51 to 2.87 Å and 10 Al at 2.88 to 2.98 Å. By the cell's stress and the host's bulk modulus, each atom of Sc would swell the crystal by 6.6 Å³, or 49% of a mean atom's volume. For the fixed cell's strain, 0.01 eV has been taken off its energy there. The Sc has next to no moment.", "On Al3 the Sc would change the volume by +7.5 Å³, and has 4 Co at 2.34 to 2.79 Å and 5 Al at 2.73 to 2.81 Å. On Al1 it would change the volume by +9.7 Å³, and has 6 Co at 2.57 Å and 6 Al at 2.67 Å. On Co2 it would change the volume by +16.5 Å³, and has 10 Al at 2.58 to 2.81 Å and 2 Co at 2.64 Å. On Co1 it would change the volume by +18.3 Å³, and has 9 Al at 2.51 to 2.76 Å.", "No site between the atoms was calculated. Each cell was relaxed again after the Sc had been pushed 0.3 Å off its place, so that no symmetry could hold it. That gained no more than 0.02 eV. A lower form may still have been missed. Zero-point motion and the entropy of vibrations are left out."]}, "run_times": {"this_property": ["Choice of a supercell: 1 s on 16 vCPUs (AMD EPYC).", "r²SCAN single point, 13 runs: from 32 s (84 atoms, 3×3×3 k-mesh, spin-polarised) to 4.9 min (84 atoms, 175 k-points) on 16 vCPUs (AMD EPYC), summing to 25 min.", "r²SCAN relaxation in a fixed cell, 15 runs (84 atoms, 3×3×3 k-mesh): from 23 s (4 steps) to 2.0 min (5 steps) on 16 vCPUs (AMD EPYC), summing to 19 min.", "Together these used 12 vCPU-hours.", "Its runs, timed or not, include those on the perfect crystal, but not any shared ones behind its elements' energies and its competing phases."]}}